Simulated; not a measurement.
{"formula": "Cs2LiF3", "space_group": "C2/m", "property": "Bader charges", "method": {"name": "r²SCAN, with Bader's analysis of the density", "program": "our DFT code", "known_error": "In our tests on over 100 crystals, our DFT code's and VASP's mean charges of an element differed by 0.01 e in the median, and by about 0.3 e at most, in perchlorates, where our DFT code's match a calculation with all the electrons."}, "notes": ["A Bader charge is not an oxidation state: in a salt it's usually smaller, and in an alloy it also counts how the atoms share the space.", "Our own script averages the atoms' charges, and gives any maximum of the density on a bond between two like atoms of a non-metal or metalloid to those atoms.", "The remaining notes are on the crystal's structure and ground state.", "The gap of a halide in r²SCAN is typically 25 to 35% too narrow, by our tests."], "structure": {"cell": {"a": 11.923, "b": 6.101, "c": 8.421, "beta": 126.09}, "sites": [["Cs", "4i", 0.0778, 0, 0.345], ["Cs", "4i", 0.3136, 0, 0.189], ["Li", "4i", 0.3884, 0, 0.8288], ["F", "4g", 0, 0.2731, 0], ["F", "4i", 0.2126, 0, 0.7744], ["F", "4i", 0.3851, 0, 0.6033]], "relaxed_in": "r²SCAN", "starting_structure": "a calculated one from the Alexandria database"}, "values": {"mean_charges_e": {"Cs": 0.9, "Li": 0.9, "F": -0.9}, "mean_basin_volumes_Å3": {"Cs": 34.0, "Li": 2.9, "F": 17.6}}, "ground_state": {"method": "r²SCAN", "program": "our DFT code", "energy_above_hull_meV_per_atom": 10, "magnetic_order": "none"}, "run_times": {"this_property": ["Our DFT code, r²SCAN single point with Bader charges (12 atoms, 160 k-points): 17 s on 4 vCPUs (AMD EPYC)."]}}